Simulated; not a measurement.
{"series": "Al0.67Sc0.33N with n C on anion sites and n O on anion sites, in a cell of 48 formula units, stress-free", "what_changes": "the number n", "about": "These values are gathered from the members' own records, and the series may have further members that aren't given here. A pair of members is compared in the methods that have both. The methods disagree on it if two put it in opposite orders, each by more than any stated margin, and it's otherwise too close to tell if one is within that margin. Signs are counted likewise. A percentage is null where the mean size is within the margin. Agreement between methods doesn't show that they're right.", "quantities": [{"quantity": "the rock salt phase's energy over the wurtzite phase's, in meV per formula unit", "methods_and_checks": ["DFT, from structures that the learned potential PET-MAD proposed. Each semilocal functional has its own relaxations, and any other method is a single point on those of r²SCAN+rVV10. Rock salt's cations are always quasi-random. The nearest checks against measurements follow, for r²SCAN+rVV10. The dopant's share past which rock salt is lower than wurtzite, against where it first appears in films: 33% off on 4 values (mark 25%). This missed our marks. It's 49% against 35 to 40% in AlScN, 37% against 58% in ZnMgO, and 19% against 30% in AlCrN."], "members": [{"member": "n = 0 (Al32Sc16N48)", "r²SCAN+rVV10": 101.9, "r²SCAN": 147.4, "PBEsol": 26.4, "LDA": 3.3, "HSE06": 109.0}, {"member": "n = 1 (Al32Sc16CN46O)", "r²SCAN+rVV10": 108.6, "r²SCAN": 153.4, "PBEsol": 32.8, "LDA": 10.3, "HSE06": 116.5}, {"member": "n = 2 (Al32Sc16C2N44O2)", "r²SCAN+rVV10": 118.1, "r²SCAN": 161.9, "PBEsol": 42.6, "LDA": 20.7, "HSE06": 126.6}], "agreement": {"margin": 2.0, "all methods": {"on_each_member's_sign": {"agree": 3, "disagree": 0}, "on_each_pair's_order": {"agree": 3, "disagree": 0}}, "r²SCAN against r²SCAN+rVV10": {"on_each_member's_sign": {"agree": 3, "disagree": 0}, "on_each_pair's_order": {"agree": 3, "disagree": 0}, "mean_difference": 44.7, "mean_absolute_difference_as_percent_of_the_mean_size": 40.8, "mean_absolute_difference_in_changes_between_members_as_percent_of_their_mean_size": 10.5}, "PBEsol against r²SCAN+rVV10": {"on_each_member's_sign": {"agree": 3, "disagree": 0}, "on_each_pair's_order": {"agree": 3, "disagree": 0}, "mean_difference": -75.6, "mean_absolute_difference_as_percent_of_the_mean_size": 69.0, "mean_absolute_difference_in_changes_between_members_as_percent_of_their_mean_size": 1.9}, "LDA against r²SCAN+rVV10": {"on_each_member's_sign": {"agree": 3, "disagree": 0}, "on_each_pair's_order": {"agree": 3, "disagree": 0}, "mean_difference": -98.1, "mean_absolute_difference_as_percent_of_the_mean_size": 89.6, "mean_absolute_difference_in_changes_between_members_as_percent_of_their_mean_size": 7.4}, "HSE06 against r²SCAN+rVV10": {"on_each_member's_sign": {"agree": 3, "disagree": 0}, "on_each_pair's_order": {"agree": 3, "disagree": 0}, "mean_difference": 7.83, "mean_absolute_difference_as_percent_of_the_mean_size": 7.2, "mean_absolute_difference_in_changes_between_members_as_percent_of_their_mean_size": 8.6}}}, {"quantity": "the wurtzite phase's gap, in eV", "methods_and_checks": ["DFT, from structures that the learned potential PET-MAD proposed. Each semilocal functional has its own relaxations, and any other method is a single point on those of r²SCAN+rVV10. The gap counts a defect's level. The nearest checks against measurements follow. The HSE06 gap, against AlScN, AlBN, AlYN and ZnMgO films: 12% off on 13 values (mark 10%); the changes are 39% off; 7 of 8 go the right way. This missed our marks."], "members": [{"member": "n = 0 (Al32Sc16N48)", "r²SCAN+rVV10": 3.7, "r²SCAN": 3.75, "PBEsol": 3.19, "LDA": 3.14, "HSE06": 4.58}, {"member": "n = 1 (Al32Sc16CN46O)", "r²SCAN+rVV10": 2.92, "r²SCAN": 2.95, "PBEsol": 2.49, "LDA": 2.42, "HSE06": 3.76}, {"member": "n = 2 (Al32Sc16C2N44O2)", "r²SCAN+rVV10": 2.83, "r²SCAN": 2.85, "PBEsol": 2.41, "LDA": 2.33, "HSE06": 3.67}], "agreement": {"margin": 0.03, "all methods": {"on_each_member's_sign": {"agree": 3, "disagree": 0}, "on_each_pair's_order": {"agree": 3, "disagree": 0}}, "r²SCAN against r²SCAN+rVV10": {"on_each_member's_sign": {"agree": 3, "disagree": 0}, "on_each_pair's_order": {"agree": 3, "disagree": 0}, "mean_difference": 0.0333, "mean_absolute_difference_as_percent_of_the_mean_size": 1.1, "mean_absolute_difference_in_changes_between_members_as_percent_of_their_mean_size": 3.4}, "PBEsol against r²SCAN+rVV10": {"on_each_member's_sign": {"agree": 3, "disagree": 0}, "on_each_pair's_order": {"agree": 3, "disagree": 0}, "mean_difference": -0.453, "mean_absolute_difference_as_percent_of_the_mean_size": 14.4, "mean_absolute_difference_in_changes_between_members_as_percent_of_their_mean_size": 10.3}, "LDA against r²SCAN+rVV10": {"on_each_member's_sign": {"agree": 3, "disagree": 0}, "on_each_pair's_order": {"agree": 3, "disagree": 0}, "mean_difference": -0.52, "mean_absolute_difference_as_percent_of_the_mean_size": 16.5, "mean_absolute_difference_in_changes_between_members_as_percent_of_their_mean_size": 6.9}, "HSE06 against r²SCAN+rVV10": {"on_each_member's_sign": {"agree": 3, "disagree": 0}, "on_each_pair's_order": {"agree": 3, "disagree": 0}, "mean_difference": 0.853, "mean_absolute_difference_as_percent_of_the_mean_size": 27.1, "mean_absolute_difference_in_changes_between_members_as_percent_of_their_mean_size": 4.6}}}, {"quantity": "the barrier to uniform reversal by the layered hexagonal structure, in meV per formula unit", "methods_and_checks": ["DFT, from structures that the learned potential PET-MAD proposed. Each semilocal functional has its own relaxations, and any other method is a single point on those of r²SCAN+rVV10. A barrier is its top over the starting state, so it leaves out the larger climb from any lower structure on the way. Barriers have no measured values. The nearest checks against measurements follow, for r²SCAN+rVV10. The steepest slope of a uniform reversal's energy against its polarisation, in stress-free cells, against alloy films' coercive fields: 4.0 times as large on 9 values (mark 50%). This missed our marks. In clamped AlScN it's 6 times. Films switch by nuclei and moving walls. That slope's relative changes, against those of coercive fields: the changes are 39% off; 12 of 14 go the right way. This met our marks."], "members": [{"member": "n = 0 (Al32Sc16N48)", "r²SCAN+rVV10": 81.8, "r²SCAN": 91.2, "PBEsol": 52.7, "LDA": 46.0, "HSE06": 80.3}, {"member": "n = 1 (Al32Sc16CN46O)", "r²SCAN+rVV10": 82.9, "r²SCAN": 92.2, "PBEsol": 52.7, "LDA": 46.1, "HSE06": 81.5}, {"member": "n = 2 (Al32Sc16C2N44O2)", "r²SCAN+rVV10": 88.0, "r²SCAN": 97.0, "PBEsol": 56.9, "LDA": 50.6, "HSE06": 86.5}], "agreement": {"margin": 2.0, "all methods": {"on_each_member's_sign": {"agree": 3, "disagree": 0}, "on_each_pair's_order": {"agree": 2, "disagree": 0, "too_close_to_tell": 1}}, "r²SCAN against r²SCAN+rVV10": {"on_each_member's_sign": {"agree": 3, "disagree": 0}, "on_each_pair's_order": {"agree": 2, "disagree": 0, "too_close_to_tell": 1}, "mean_difference": 9.23, "mean_absolute_difference_as_percent_of_the_mean_size": 11.0, "mean_absolute_difference_in_changes_between_members_as_percent_of_their_mean_size": 6.5}, "PBEsol against r²SCAN+rVV10": {"on_each_member's_sign": {"agree": 3, "disagree": 0}, "on_each_pair's_order": {"agree": 2, "disagree": 0, "too_close_to_tell": 1}, "mean_difference": -30.1, "mean_absolute_difference_as_percent_of_the_mean_size": 35.8, "mean_absolute_difference_in_changes_between_members_as_percent_of_their_mean_size": 32.3}, "LDA against r²SCAN+rVV10": {"on_each_member's_sign": {"agree": 3, "disagree": 0}, "on_each_pair's_order": {"agree": 2, "disagree": 0, "too_close_to_tell": 1}, "mean_difference": -36.7, "mean_absolute_difference_as_percent_of_the_mean_size": 43.5, "mean_absolute_difference_in_changes_between_members_as_percent_of_their_mean_size": 25.8}, "HSE06 against r²SCAN+rVV10": {"on_each_member's_sign": {"agree": 3, "disagree": 0}, "on_each_pair's_order": {"agree": 2, "disagree": 0, "too_close_to_tell": 1}, "mean_difference": -1.47, "mean_absolute_difference_as_percent_of_the_mean_size": 1.7, "mean_absolute_difference_in_changes_between_members_as_percent_of_their_mean_size": 1.6}}}, {"quantity": "the barrier on the lowest free path found, in meV per formula unit", "methods_and_checks": ["DFT, from structures that the learned potential PET-MAD proposed. Each semilocal functional has its own relaxations, and any other method is a single point on those of r²SCAN+rVV10. A barrier is its top over the starting state, so it leaves out the larger climb from any lower structure on the way. On a free path the rows of atoms needn't reverse in step, so its barrier depends on the cell's size. The main method is r²SCAN+rVV10. The other methods have only the saddle that is highest in the main one. Barriers have no measured values. The nearest checks against measurements follow, for r²SCAN+rVV10. The steepest slope of a uniform reversal's energy against its polarisation, in stress-free cells, against alloy films' coercive fields: 4.0 times as large on 9 values (mark 50%). This missed our marks. In clamped AlScN it's 6 times. Films switch by nuclei and moving walls. That slope's relative changes, against those of coercive fields: the changes are 39% off; 12 of 14 go the right way. This met our marks."], "members": [{"member": "n = 0 (Al32Sc16N48)", "r²SCAN+rVV10": 60.0, "r²SCAN": 58.1, "PBEsol": 56.9, "HSE06": 56.9}, {"member": "n = 1 (Al32Sc16CN46O)", "r²SCAN+rVV10": 65.7, "r²SCAN": 63.7, "HSE06": 62.5}, {"member": "n = 2 (Al32Sc16C2N44O2)", "note": "Its own record lists a doubt. In LDA no saddle was found near the free path's top, so it has no value there.", "r²SCAN+rVV10": 66.5, "r²SCAN": 65.0, "PBEsol": 61.8, "HSE06": 64.3}]}, {"quantity": "the polarisation that reverses by the layered hexagonal structure, in μC/cm²", "methods_and_checks": ["DFT, from structures that the learned potential PET-MAD proposed. Each semilocal functional has its own relaxations, and any other method is a single point on those of r²SCAN+rVV10. The nearest checks against measurements follow, for r²SCAN+rVV10. The polarisation, against the remanent one of AlScN, AlBN, AlYN, AlGdN, GaScN and ZnMgO films: 7% off on 15 values (mark 10%); the changes are 37% off; 6 of 6 go the right way. This met our marks."], "members": [{"member": "n = 0 (Al32Sc16N48)", "r²SCAN+rVV10": 110.5, "r²SCAN": 111.3, "PBEsol": 108.4, "LDA": 108.6}, {"member": "n = 1 (Al32Sc16CN46O)", "r²SCAN+rVV10": 107.1, "r²SCAN": 108.0, "PBEsol": 104.8, "LDA": 104.7}, {"member": "n = 2 (Al32Sc16C2N44O2)", "r²SCAN+rVV10": 103.7, "r²SCAN": 104.9, "PBEsol": 100.8, "LDA": 100.5}], "agreement": {"margin": 0.3, "all methods": {"on_each_member's_sign": {"agree": 3, "disagree": 0}, "on_each_pair's_order": {"agree": 3, "disagree": 0}}, "r²SCAN against r²SCAN+rVV10": {"on_each_member's_sign": {"agree": 3, "disagree": 0}, "on_each_pair's_order": {"agree": 3, "disagree": 0}, "mean_difference": 0.967, "mean_absolute_difference_as_percent_of_the_mean_size": 0.9, "mean_absolute_difference_in_changes_between_members_as_percent_of_their_mean_size": 5.9}, "PBEsol against r²SCAN+rVV10": {"on_each_member's_sign": {"agree": 3, "disagree": 0}, "on_each_pair's_order": {"agree": 3, "disagree": 0}, "mean_difference": -2.43, "mean_absolute_difference_as_percent_of_the_mean_size": 2.3, "mean_absolute_difference_in_changes_between_members_as_percent_of_their_mean_size": 11.8}, "LDA against r²SCAN+rVV10": {"on_each_member's_sign": {"agree": 3, "disagree": 0}, "on_each_pair's_order": {"agree": 3, "disagree": 0}, "mean_difference": -2.5, "mean_absolute_difference_as_percent_of_the_mean_size": 2.3, "mean_absolute_difference_in_changes_between_members_as_percent_of_their_mean_size": 19.1}}}]}